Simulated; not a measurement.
{"material": "amorphous B₅₂P₂₂Al₁₈Li₈ oxide", "nominal_atomic_percent": {"Al": 6.82, "B": 19.7, "Li": 3.03, "O": 62.12, "P": 8.33}, "how_its_cells_were_made": "The learned potential PET-MAD-S 1.6 cooled 6 melts of about 100 atoms (starting temperature 3200 to 3900 K) at 88 to 110 K/ps, with its pressure corrected to DFT's, to 45% of their starting temperature, and then to 300 K in a few ps. VASP, in r²SCAN+rVV10 without spin, then relaxed each glass's atoms and volume at 0 K. Springs kept the hot anions from pairing. So fast a quench leaves more disorder than a real glass has, and the composition may really crystallise or unmix.", "cell": "Number 4 of 6. One cell's values scatter about the glass's.", "atoms_in_the_cell": {"Al": 7, "B": 20, "Li": 3, "O": 62, "P": 8}, "structure": {"method": "A learned potential's quench, last relaxed in r²SCAN+rVV10 by our DFT code.", "cubic_cell_side_angstrom": 10.966, "positions_angstrom": {"Al": [[5.36, 4.6, 7.92], [3.96, 2.28, 9.56], [2.49, 4.8, 8.5], [10.9, 10.54, 8.21], [4.38, 8.49, 10.35], [3.63, 10.26, 7.67], [10.63, 5.54, 2.19]], "B": [[7.95, 8.55, 6.95], [10.16, 8.09, 8.1], [1.04, 8.95, 1.52], [4.33, 5.34, 5.37], [3.1, 9.91, 2.41], [10.05, 5.16, 5.86], [9.5, 3.08, 6.86], [4.81, 7.76, 5.63], [1.17, 10.16, 5.94], [2.76, 7.18, 1.5], [3.49, 7.61, 7.88], [5.22, 10.29, 1.21], [8.76, 1.43, 8.56], [7.85, 10.01, 1.26], [2.22, 0.93, 9.47], [9.24, 6.06, 9.3], [2.03, 8.61, 4.29], [0.8, 3.77, 6.74], [8.14, 5.13, 3.2], [9.64, 8.27, 1.43]], "Li": [[9.35, 10.23, 4.96], [6.66, 0.63, 3.25], [0.62, 1.46, 0.24]], "O": [[3.16, 5.0, 4.63], [9.63, 4.91, 9.9], [10.02, 6.75, 8.47], [4.81, 4.5, 6.29], [4.29, 10.53, 2.2], [10.69, 9.2, 1.4], [10.77, 1.23, 1.92], [5.86, 7.59, 10.14], [3.21, 6.3, 2.5], [7.13, 4.41, 2.53], [1.05, 5.34, 3.32], [6.54, 10.25, 1.63], [7.17, 8.4, 8.2], [1.12, 0.25, 9.33], [8.92, 8.43, 4.15], [8.35, 8.75, 1.21], [3.57, 8.73, 8.76], [5.27, 10.4, 7.12], [7.53, 9.8, 6.28], [5.95, 6.23, 8.08], [4.9, 6.55, 5.04], [4.02, 3.95, 8.94], [0.4, 4.93, 6.09], [3.04, 9.09, 3.52], [8.65, 0.15, 1.04], [3.09, 6.41, 8.22], [2.39, 10.22, 6.53], [0.17, 8.84, 8.62], [4.84, 10.04, 10.91], [2.49, 1.89, 10.42], [9.4, 4.77, 3.13], [6.04, 0.31, 4.9], [3.4, 0.79, 8.64], [2.04, 7.24, 4.57], [6.68, 3.74, 8.72], [10.83, 2.77, 6.93], [9.32, 8.67, 7.19], [8.6, 2.27, 7.47], [1.04, 9.37, 4.79], [5.56, 1.96, 10.11], [6.19, 2.11, 2.11], [10.81, 2.77, 10.09], [1.47, 7.64, 1.67], [3.54, 7.51, 0.5], [8.76, 0.62, 3.47], [9.08, 4.26, 6.25], [7.65, 6.2, 3.94], [3.93, 8.01, 6.64], [9.83, 6.96, 1.6], [7.08, 3.61, 0.22], [9.78, 6.38, 5.29], [0.2, 4.56, 0.87], [1.18, 4.91, 9.63], [7.99, 1.82, 9.7], [7.64, 7.38, 6.09], [0.07, 10.73, 6.45], [2.02, 3.71, 7.26], [5.54, 8.82, 5.14], [8.68, 2.54, 1.78], [9.41, 0.31, 8.67], [2.0, 9.95, 1.58], [7.93, 6.41, 9.62]], "P": [[6.07, 10.15, 5.84], [7.22, 3.08, 1.74], [6.73, 7.17, 8.99], [0.02, 4.21, 10.36], [9.32, 1.05, 2.15], [8.51, 7.18, 4.83], [2.33, 5.96, 3.74], [6.83, 2.77, 9.87]]}}, "density": {"method": "The volume that VASP's r²SCAN+rVV10 gave after the learned potential's quench.", "known_error": "It was 4% from the measured density (root mean square) in 45 oxide glasses and dense films.", "g_per_cm3": 2.1}, "thermal_conductivity": {"method": "Calculated by the harmonic theory of Allen and Feldman, in r²SCAN+rVV10 without spin, by our plane-wave PAW DFT code. That relaxed the cell's atoms again at its volume, to 0.003 eV/Å, and found its force constants by perturbation theory, at 500 eV and Γ. They were interpolated to 4×4×4 wavevectors, with the long-ranged forces of the Born charges. A mode's diffusivity sums its couplings to the others by the heat flux, and we gave that sum's delta function a Gaussian's standard deviation of 1.8 meV, which is four spacings of the lower half of the modes. The modes have Bose–Einstein statistics, and the structure is frozen at every temperature. Anharmonicity, the long free paths of sound waves, any electrons' heat and a film's interfaces are left out.", "known_error": "It usually reads low, and it failed its check on films. For about 55 bulk oxide glasses at room temperature, it gave a median 0.8 of the measured value, and 0.65 to 1.1 for eight in ten. About a quarter of those were measured as diffusivities, which we multiplied by our own heat capacities. For 19 oxide and nitride films the median was 0.8 too, but that range was 0.5 to 1.6, and it predicted the changes between one laboratory's films no better than assuming none. In–Zn and In–Ga–Zn oxides read 0.45 to 0.75, and no oxide of Hf or Zr could be checked. Other temperatures are nearly unchecked, and the cold values can be much lower still, as Si₃N₄'s was at 100 K.", "at_300_k_w_per_m_k": 0.599, "along_x_y_and_z_at_300_k_w_per_m_k": [0.756, 0.563, 0.477], "by_temperature_w_per_m_k": {"100 K": 0.303, "150 K": 0.407, "200 K": 0.487, "250 K": 0.549, "300 K": 0.599, "400 K": 0.673, "500 K": 0.724, "600 K": 0.76}}, "dielectric_response": {"method": "Perturbation theory in r²SCAN+rVV10 by our DFT code, on a shifted 2×2×2 mesh, with the ions' part from the harmonic modes at Γ. One soft mode can dominate that part in a cell.", "known_error": "These weren't themselves checked against measurements. In 356 oxide cells both constants were a median 2% above those of a method in VASP, whose static constant erred by about 25% against measured oxides. That one was 1.6 to 1.8 times too high for five of nine films with much La or Zr, and only 0.4 to 0.6 of the four highest measured constants, those of Nb₂O₅, SrTa₂O₆, LaLuO₃ and a bismuth borate.", "electronic_dielectric_constant": 2.18, "static_dielectric_constant": 4.21, "mean_born_charges_e": {"Al": 2.75, "B": 2.17, "Li": 1.1, "O": -1.5, "P": 3.41}}, "run_times": ["r²SCAN+rVV10 relaxation, perturbation theory with a field and Allen–Feldman sums in our DFT code (100 atoms): 364 s on 16 vCPUs (AMD EPYC)."]}